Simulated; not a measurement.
{"formula": "CrFeB2", "space_group": "Amm2", "property": "Bader charges", "method": {"name": "r²SCAN, with Bader's analysis of the density", "program": "our DFT code", "known_error": "In our tests on over 100 crystals, our DFT code's and VASP's mean charges of an element differed by 0.01 e in the median, and by about 0.3 e at most, in perchlorates, where our DFT code's match a calculation with all the electrons."}, "notes": ["Sites are numbered by element in the order of the structure's list, and are given only where an element's atoms differ by 0.05 e or more.", "A Bader charge is not an oxidation state: in a salt it's usually smaller, and in an alloy it also counts how the atoms share the space.", "Our own script averages the atoms' charges, and gives any maximum of the density on a bond between two like atoms of a non-metal or metalloid to those atoms.", "Electrons between the atoms, as in an electride, count as an atom's unless the density has a maximum there.", "The remaining notes are on the crystal's structure and ground state.", "r²SCAN can give a metal moments that are too large, or that the real one lacks, and can choose the wrong order."], "values": {"mean_charges_e": {"Cr": 0.92, "Fe": 0.46, "B": -0.69}, "charges_of_unlike_sites_e": {"B1": -0.64, "B2": -0.73}, "mean_basin_volumes_Å3": {"Cr": 8.4, "Fe": 9.1, "B": 7.7}}, "structure": {"cell": {"a": 2.948, "b": 2.923, "c": 7.63}, "sites": [["Cr", "2a", 0, 0, 0], ["Fe", "2b", 0.5, 0, 0.2864], ["B", "2a", 0, 0, 0.711], ["B", "2b", 0.5, 0, 0.5752]], "relaxed_in": "r²SCAN", "starting_structure": "a calculated one from the Alexandria database"}, "ground_state": {"method": "r²SCAN", "program": "our DFT code", "energy_above_hull_meV_per_atom": 0, "magnetic_order": "ferromagnetic"}, "run_times": {"this_property": ["Our DFT code, r²SCAN single point with Bader charges (4 atoms, 6,318 k-points, spin-polarised): 44 s on 16 vCPUs (Intel Xeon)."]}}